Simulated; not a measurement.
{"formula": "La2Pd2Cu", "space_group": "Immm", "property": "relaxed structure and formation energy", "method": {"name": "r²SCAN", "program": "dft", "known_error": "On alloys and other crystals with few anions or none in our tests, it missed measured formation enthalpies by 0.05 eV per atom and volumes by 1.5% on average. Its competing phases and elements may have used any of our builds. Put on one zero, their energies agreed within 0.13 meV per atom in nine of ten, but about one magnetic run in fifty ended in another state."}, "notes": ["A learned potential took the relaxation's first steps, and DFT finished it. No distortion of lower symmetry was looked for, except any that an order of spins or orbitals brings, so the crystal may be unstable against one.", "The hull is built from a list of measured and predicted phases of these elements, in the same method. Most of those were relaxed by a learned potential and then loosely by DFT, which in a few left the potential's cell as it was.", "In our tests the cohesive energies of 22 transition metals missed by 0.4 eV per atom on average, and a compound carries its elements' errors in proportion.", "The states at the Fermi level are averaged over about 0.1 eV.", "The formation energy is relative to double hcp La, fcc Pd (ferromagnetic in r²SCAN, unlike the real metal; the moments lower that metal by about 10 meV per Pd atom) and fcc Cu."], "values": {"formation_energy_eV_per_atom": -0.619, "energy_above_hull_meV_per_atom": 68, "cohesive_energy_eV_per_atom": 4.61, "band_gap_eV": 0.0, "states_at_fermi_level_per_eV_per_atom": 0.75, "unenhanced_sommerfeld_coefficient_mJ_per_K2_per_mol_of_atoms": 1.77, "density_g_per_cm3": 8.26, "volume_Å3_per_atom": 22.27, "magnetic_order": "none", "dimensions_of_bonding": 3, "is_polar": false, "nearest_neighbours_Å": {"Pd–Cu": 2.7, "La–Pd": 2.98}, "neighbours": {"La": "6 Pd (2 at 2.98 and 4 at 3.17 Å), 4 Cu (2 at 3.29 and 2 at 3.48 Å) and 5 La (1 at 3.33 and 4 at 3.77 Å)", "Pd": "2 Cu at 2.70 Å, 2 Pd at 2.83 and 2.85 Å and 6 La (2 at 2.98 and 4 at 3.17 Å)", "Cu": "4 Pd at 2.70 Å and 8 La (4 at 3.29 and 4 at 3.48 Å) [distorted icosahedron]"}, "lowest_mixture_of_other_formulas": [{"formula": "LaPd", "space_group": "Cmcm", "share_of_atoms": 0.7, "formation_energy_eV_per_atom": -0.844, "structure_is_from": "the Materials Project"}, {"formula": "LaPdCu4", "space_group": "Cmmm", "share_of_atoms": 0.3, "formation_energy_eV_per_atom": -0.319, "structure_is_from": "our own calculations"}], "energy_above_that_mixture_meV_per_atom": 68}, "structure": {"cell": {"a": 4.586, "b": 5.675, "c": 8.558}, "sites": [["La", "4i", 0, 0, 0.3057], ["Pd", "4g", 0, 0.251, 0], ["Cu", "2b", 0, 0.5, 0.5]], "relaxed_in": "r²SCAN", "before_relaxation": {"source": "a calculated one from the Alexandria database", "space_group": "Immm", "cell": {"a": 4.589, "b": 5.731, "c": 8.626}, "sites": [["La", "4i", 0, 0, 0.3041], ["Pd", "4g", 0, 0.2535, 0], ["Cu", "2b", 0, 0.5, 0.5]]}}, "notes_on_the_results": {"notes": ["Another structure of this formula, one from Alexandria in space group C2/m, lies 29 meV per atom below the crystal. That structure has a formation energy of −0.648 eV per atom and 23.3 Å³ per atom, and is listed with 10 atoms in its primitive cell. On its own mesh of k-points, that structure's gap is zero in r²SCAN.", "No lower state came from starting with parallel or opposed spins."]}, "run_times": {"relaxation_and_ground_state": ["The learned potential PET-MAD, first guess at the structure, which DFT may not use (5 atoms): 9 s on 4 vCPUs (Intel Xeon).", "r²SCAN single point, 9 runs: from 8 s (5 atoms, 75 k-points, spin-polarised) to 31 s (5 atoms, 864 k-points) on 4 vCPUs, summing to 2.3 min.", "r²SCAN single point, 2 runs (10 atoms, 144 k-points, spin-polarised, light settings): 6 to 12 s each on 16 vCPUs.", "r²SCAN relaxation (5 atoms, 432 k-points, 5 steps): 28 s on 4 vCPUs (Intel Xeon).", "r²SCAN single point with band energies (5 atoms, 576 k-points, bands at 322 k-points): 7 s on 16 vCPUs (AMD EPYC).", "Together these used 18 vCPU-minutes."]}}